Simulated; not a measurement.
{"fragment": "Co(CO)", "formula": "CoCO", "covered_by": "Si*, 15 in the cell, or 12.8 a nm²", "face": "CoSi(100)", "about": "Part of a network of reactions for the thermal atomic layer deposition of CoSi on itself. The slab was cut from the crystal at rev-vdW-DF2's lattice (a = 4.419 Å), and is 7.5 Å thick, with its lowest 50% of atoms held and Co and Si outermost. In rev-vdW-DF2 it had the lowest surface energy, by only 1 to 3%, of 29 endings of 6 low-index faces that aren't polar, each in its smallest cell, at chemical potentials midway between those of the film's equilibria with its two neighbouring solids. In rev-vdW-DF2's tests of this slab with Cl, CO and an adatom, a finer k-mesh than the energies' moved an energy of adsorption by up to 0.008 eV (0.5%), a wider cell (where the site was the same) by 0.005 eV (0.3%), and more held layers by 0.01 eV (0.7%), where the percentages are of those energies' mean size. The clean slab has no moment in rev-vdW-DF2, but r²SCAN+rVV10 has a magnetic state that is 20 meV an atom lower, which isn't used.", "method": "Plane-wave PAW DFT in our DFT code. rev-vdW-DF2 made the structures and vibrations, from starts that learned potentials proposed, and r²SCAN+rVV10, optB88-vdW and RPBE are single points on those structures. optB88-vdW is close kin to rev-vdW-DF2, so their agreement shows little. RPBE has no dispersion, so it binds large fragments too weakly, to the slab and to each other. A star marks what is adsorbed. Energies are electronic, with no zero-point energy unless they say so. PET-MAD ran with D3 dispersion. The slab is Co48Si48, with its lowest 48 atoms held, in a cell of 1.17 nm² by 25 Å, with a dipole correction. Its k-mesh is 2×2 shifted for structures and 3×3 for energies, which are extrapolated from a Gaussian smearing of 0.2 eV. Each energy had a search for lower electronic states. rev-vdW-DF2's also tested for a magnet, and the other methods have spin only where it found one. In a bond or a structure the slab's atoms are marked (s) and the layer's (l), and z is from the slab's highest atom under the layer alone. Atoms count as bonded within 1.22 times the sum of their covalent radii plus 0.1 Å, and hollows of different stacking aren't told apart. Wavenumbers are with the slab held still, so by the reduced mass the stretch of a bond to one of its atoms is too low, by up to about half where that atom is much the lighter. The layer is held still too, so the stretch of a heavy atom's bond to one of its light atoms can be several times too low. The layer serves as the surface. Its atoms stay near their places in the lowest arrangement found in which all touch the slab, and none of the slab's moves by over about 1.8 Å. Each energy is taken against that layer alone. Whatever the equation names is added to the whole layer. Whether such a layer would form, or last at a process's temperature, isn't tested here.", "the_layer_alone_in_rev-vdW-DF2": {"copies_by_their_bonds": {"Si to 1 Co and 1 Si": 6, "Si to 1 Co": 6, "Si to 1 Co and 2 Si": 3}, "contacts_of_bonding_length_between_copies": {"Si–Si": 21}}, "known_errors": ["Against 9 binding energies of H, O and small molecules on Ru, Rh and Ir, derived from measurements, the mean absolute error was 0.33 eV (29% of the mean size) in rev-vdW-DF2, 0.49 (43%) in r²SCAN+rVV10, 0.33 (29%) in optB88-vdW and 0.29 (25%) in RPBE. In rev-vdW-DF2, all of them were too strong. RPBE's error is mostly that of NH₃ and two alkanes, which it binds too weakly or not at all. In rev-vdW-DF2, 7 differences between them of over 0.2 eV (0.61 on average) were 25% off, and 100% had the right sign. So rev-vdW-DF2 missed our pass mark (0.2 eV and 25%, with differences under 50% off and 85% right in sign). Trends between faces are barely tested. No measured case had a halogen, a precursor or a large ligand, or was on Mo or a compound.", "In all 26 whole reactions that were checked against tabulated enthalpies (of metal halides, carbonyls and RuO₄), all four methods put the way from the gaseous precursor to the film too far uphill, by a mean 1.6 to 1.9 eV a molecule (47% to 57% of the mean size). Their spread doesn't show this error, and how it's shared among the steps is unknown.", "That check is of clean faces. Among spectators only two values were checked, water's binding among O on Ru and CO's barrier to burning among O on Rh (with 0.44 of a layer, against the measured 0.5), and the mean absolute error was 0.18 eV (20% of the mean size) in rev-vdW-DF2, 0.33 (37%) in r²SCAN+rVV10, 0.18 (21%) in optB88-vdW and 0.27 (30%) in RPBE. These are too few for a pass.", "A lower arrangement may exist. A fragment that is no step's reactant has seldom had such a start.", "Of 161 random states and tops on covered faces, a search twice as long from another seed found one lower by over 0.1 eV for 29 (18%), by 1.12 eV at most, and only a higher one for 25. It found one for 1 of the 2 that had none.", "In 14 random cases with no spin in the narrower cells, VASP's r²SCAN+rVV10 gave the saddles' heights over their two ends within 0.008 eV of this program's on average (1.0% of their mean size), and 0.04 eV at worst."], "search": "The learned potential PET-MAD relaxed 112 starts, and then 64 changes to the lowest. Another learned potential relaxed the lowest again, with more starts. DFT relaxed 2 of the proposed structures.", "reaction": "Co(solid) + CH4(g) + H2O(g) → Co(CO)* + 3 H2(g)", "its_energy_eV": {"covered": {"rev-vdW-DF2": 0.74, "r²SCAN+rVV10": 1.12, "optB88-vdW": 0.74, "RPBE": 1.09, "range": "0.38 eV, 41% of their mean size (0.38 eV without RPBE)", "signs": "agree"}, "clean": {"rev-vdW-DF2": 1.7, "optB88-vdW": 1.61, "RPBE": 1.96}}, "rise_from_the_clean_face_eV": {"rev-vdW-DF2": -0.95, "r²SCAN+rVV10": -1.07, "optB88-vdW": -0.87, "RPBE": -0.87, "range": "0.20 eV, 21% of their mean size (0.20 eV without RPBE)", "signs": "agree"}, "in_rev-vdW-DF2": {"bonded": "Co to 1 Co and 5 Si", "bonded_on_the_clean_face": "Co to 3 Co and 2 Si; C to 1 Co", "bonds_to_the_slab_Å": {"Co1–Si(l)": [2.26, 2.31, 2.36, 2.37], "Co1–Si(s)": [2.36], "Co1–Co(s)": [2.57]}, "own_bonds_Å": {"Co1–C2": 1.75, "C2–O3": 1.16}, "bader_charge_e": -0.48, "bader_charges_e": {"Co1": -0.21, "C2": 0.86, "O3": -1.12}, "work_function_eV": {"the_layer_alone": 4.51, "with_it": 4.71}, "wavenumbers_cm-1": "62 65 169 200 215 441 473 539 1969", "structure_Å": "Co1 0.00 0.00 2.08; C2 0.38 -0.60 3.68; O3 0.63 -0.99 4.74; Si(s) 0.45 -0.93 -0.05; Co(s) -0.59 1.30 -0.06; Si(l) -2.02 1.22 1.90; Si(l) 2.09 0.69 1.35; Si(l) -0.98 -2.10 1.59; Si(l) 0.24 2.24 1.88"}, "notes": ["The solid metal has r²SCAN+rVV10's own change with spin, which is larger than rev-vdW-DF2's. So no energy against it is given in that method where the surface takes rev-vdW-DF2's."], "doubts": ["Some of these results are doubtful; see the notes after them."], "notes_on_the_results": {"doubts": ["Co(CO)* on the clean face has a moment, but r²SCAN+rVV10 would make the whole slab a magnet. So that method ran without spin, and its energy includes rev-vdW-DF2's change with spin, of -0.05 eV."]}, "run_times": ["a search for a fragment's layers with the learned potential PET-MAD (120 atoms): 4,148 s on 16 vCPUs (AMD EPYC).", "anneals by molecular dynamics, and relaxations with a learned potential, and not DFT (111 atoms): 168 s on one shared H100.", "relaxations with a learned potential, and not DFT, 2 runs (111 to 114 atoms): 1 to 23 s each on one shared H100.", "rev-vdW-DF2 relaxation of a slab in our DFT code, 6 runs (111 to 114 atoms): 69 to 263 s each on 16 vCPUs (AMD EPYC, Intel Xeon).", "rev-vdW-DF2 single point on a slab in our DFT code, with a search for lower electronic states, 4 runs (111 to 114 atoms): 29 to 859 s each on 16 vCPUs (AMD EPYC, Intel Xeon).", "a search for a fragment's poses with the learned potential PET-MAD (114 atoms): 775 s on 16 vCPUs (AMD EPYC).", "r²SCAN+rVV10 single point on a slab in our DFT code, with a search for lower electronic states, 2 runs (111 to 114 atoms): 225 to 332 s each on 16 vCPUs (Intel Xeon).", "optB88-vdW single point on a slab in our DFT code, with a search for lower electronic states, 2 runs (111 to 114 atoms): 67 to 195 s each on 16 vCPUs (AMD EPYC, Intel Xeon).", "RPBE single point on a slab in our DFT code, with a search for lower electronic states, 2 runs (111 to 114 atoms): 51 to 119 s each on 16 vCPUs (AMD EPYC, Intel Xeon).", "rev-vdW-DF2 force constants of an adsorbate by finite differences in our DFT code (114 atoms): 328 s on 16 vCPUs (AMD EPYC)."]}